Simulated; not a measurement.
{"formula": "Y2Hf2O5Se2", "space_group": "I4/mmm", "property": "point defect", "of": {"defect": "Y vacancy"}, "method": {"name": "HSE06 supercell at one k-point, with the atoms held where r²SCAN left them after a search in PBEsol, and corrected for its size", "program": "VASP 6.6.1, with our DFT code for the band gap and the permittivities, and pydefect 0.10.1 for the correction", "known_error": "This sort of defect wasn't checked systematically, but donors' levels deeper than 0.1 eV were 0.3 eV from measured ones on average, and anion vacancies' 0.5 eV; it binds localised holes less deeply than our study in r²SCAN, by up to 2 eV in the widest gaps."}, "notes": ["Charges from +1 to −3 were calculated, in a supercell of 99 atoms whose images lie 11.8 Å apart. There, at one mean-value k-point, away from Γ, VASP relaxed 31 defect structures with PBEsol, and then, with r²SCAN, the best at each charge that the defect held. A relaxation stops, often at its first step in the second functional, once it is predicted to gain under 4 meV more in the first or 8 meV in the second, and that gain is counted. One that runs out of steps may have up to 50 meV left. The size correction (after Kumagai and Oba) uses a static permittivity of 13.2 to 16.7 by axis.", "At a charge of −1 or above, the vacancy's holes can bond the anions around it in many ways. So further starting structures brought those anions together, or moved one towards the empty site. The most promising new structures, if any, were also relaxed in r²SCAN, and count where it finds them clearly lower. A still lower one isn't ruled out.", "Only the nearest neighbours are listed, so longer bonds may be left out.", "The remaining notes are on the crystal's structure and ground state.", "The gap in r²SCAN is typically 20 to 30% too narrow, by our tests.", "With spin–orbit coupling a gap in r²SCAN is usually too narrow, so it needn't be nearer the real one than the gap without."], "caution": "Some of these results are doubtful; see the notes after them.", "values": {"host_band_gap_eV": 3.1, "stable_charges": null, "transition_levels": [{"charges": "+1/-3", "above_valence_band_eV": null, "below_conduction_band_eV": null}]}, "structure": {"cell": {"a": 3.944, "c": 24.362}, "sites": [["Y", "4e", 0, 0, 0.3343], ["Hf", "4e", 0, 0, 0.0796], ["O", "2a", 0, 0, 0], ["O", "8g", 0, 0.5, 0.1031], ["Se", "4e", 0, 0, 0.2065]], "relaxed_in": "r²SCAN", "starting_structure": "a calculated one, made by putting other elements into a structure from the Materials Project or the Crystallography Open Database and relaxing it with the learned potential PET-OMat"}, "ground_state": {"method": "r²SCAN", "program": "our DFT code", "energy_above_hull_meV_per_atom": 35, "magnetic_order": "none"}, "notes_on_the_results": {"notes": ["VASP then ran HSE06 on three of the defect's structures and on the perfect cell, with the atoms held. Those are the states that were stable in r²SCAN or might become so, and the hybrid hasn't tested any other charge. The valence-band top is the perfect cell's highest level, moved by r²SCAN's step from its k-point to the true top, and the gap of 3.1 eV is HSE06's by our DFT code. These values leave out spin–orbit coupling, which narrows the ground state's gap by 0.14 eV.", "As the Fermi level rises through the gap, the defect's charge seems to go from +1 to −3. (+1/−3) isn't settled: at a charge of 0, a further hole may well be held like the one before it, but this method can't show by how much. The charge of +1 may not be stable at all, since the state at a charge of −2 may lie lower.", "Counting from the valence-band top, the study from r²SCAN's energies, in the same gap, has (+1/−2) unsettled at 0.62 eV; (−2/−3) at 0.88 eV. That study's energy at a charge of −2 isn't plain r²SCAN's, whose self-interaction tends to spread a carrier. The trapped hole's energy is taken from its orbital, as calculated in the same structure without that carrier. Not all of that study's levels are settled.", "At a charge of −3, its 4 nearest O (at first 2.49 Å away) move about 0.3 Å outwards, and its 4 nearest Se (at first 2.96 Å away) move by under 0.05 Å on average. At a charge of +1, one Se atom nearby moves 2.0 Å towards the site, and then has 4 Se at 2.64 to 2.66 Å.", "With self-interaction taken out, the study in r²SCAN traps a hole 0.88 eV from the valence-band top, at a charge of −2. Methods can differ by half an eV or more on such a carrier, even on one structure.", "These further numbers aren't settled. A state at a charge of −2 isn't counted, since a carrier is bound less than in r²SCAN with its self-interaction taken out. If it is counted, then by HSE06's own states, at +1, −2 and −3, the metastable (−2/−3) lies 0.58 eV above the valence-band top, and (+1/−3) lies 0.75 eV above the valence-band top. The energy of so spread a hole depends on the cell. At its one k-point, the perfect crystal's highest filled level lies 0.19 eV below the valence-band top, and the hole gains up to 0.08 eV by exchange with itself.", "HSE06 often makes so wide a gap too narrow, by a few tenths of an eV or, in the widest, by over 2 eV, so levels may lie further from one edge or both than is given, and one just inside the true gap may be missed."]}, "run_times": {"this_property": ["Our DFT code, HSE06 single point (11 atoms, 49 k-points): 27 s on 16 vCPUs (AMD EPYC).", "Our DFT code, r²SCAN single point with band energies (11 atoms, 144 k-points, bands at 4 k-points): 10 s on 4 vCPUs (AMD EPYC).", "Our DFT code, r²SCAN DFPT Γ-point phonons, permittivity and Born charges with their ground state (11 atoms, 100 k-points, further k-points of its own for the field's response): 35 s on 16 vCPUs (AMD EPYC).", "pydefect, finite-size charge corrections, 41 runs: 2 to 8 s each on 4 vCPUs (AMD EPYC), summing to 2.1 min.", "Its runs, timed or not, include those on the perfect crystal, and the semilocal search for the defect's structures."]}}